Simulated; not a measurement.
{"material": "amorphous SiO₂/largely crystalline HfO₂ with an oxide layer of 50% Nb and 50% Zr", "family": "dipole layers between amorphous silica and largely crystalline hafnia", "design": {"dopant": "Nb", "codopant": "Zr", "share": 50}, "added_cations_1e14_per_cm2": {"Nb": 3.63, "Zr": 3.63}, "method": "Learned potentials made this structure. NEP89 quenched the two films, and PET-MAD relaxed them, and then, with every mass set to 25 u, melted the middle of the stack at 5000 K, held it at 3200 K for 4.5 ps, cooled it to 1400 K in 9 ps and then to 100 K, and relaxed it. r²SCAN at 500 eV (PAW, Γ point, dipole correction) then relaxed it for up to 12 steps, towards 0.12 eV/Å. Atoms tagged 0 stayed where the potentials put them, and those tagged 2 moved as one body. The undoped stacks' and crystalline oxides' values were calculated beforehand in the DFT code, with the same PAW files. A threshold shift is the vacuum step of a blank, which is the same stack with a layer of HfO₂, less this stack's.", "check_against_measurements": "This method missed its check: for six elements, differences between mean shifts were 0.32 V off, where 0.25 was allowed and predicting no change gives 0.44. That supports a large change's direction, and not its size. The other quantities are unchecked. No measured shift was compared for Nb. No measured shift was compared for Zr.", "limits": "There is no silicon channel, gate metal or fixed charge, and the layer was put at the interface by hand. The potentials have no explicit long-range electrostatics. PET-MAD's energies favour large dipoles more than r²SCAN's do, so it probably exaggerates differences between layers. The slab's free faces can set its gap. The melt's height is fixed by an assumed volume for each oxide, which the added thickness mostly repeats.", "note": "This is one small glass. Its step scatters from glass to glass by 0.6 to 1.2 V, depending on the layer, so only the mean of many is a prediction. A state's shares are as the DFT code divides it among the atoms, and another division would give other shares.", "zero_of_the_shifts": "The blank only adds HfO₂ to HfO₂, which should shift nothing, yet its vacuum step lies 0.26 ± 0.05 V from that of the stack with no layer, for an unknown cause. So the zero of these shifts is unsure by about that much, and those from the blank were mostly more negative than the measured ones. This layer's mean shift is negative from the blank and positive from the stack with no layer, so the calculation doesn't show which way it moves a threshold.", "threshold_shift_of_all_cells_V": {"mean": -0.132, "standard_error": 0.067, "cells": 126, "mean_from_the_stack_with_no_layer": 0.133}, "r2SCAN": {"vacuum_step_hafnia_less_silica_eV": -1.544, "slab_gap_eV": 3.344, "highest_filled_state_shares": {"O": 0.95, "Si": 0.03, "Hf": 0.0, "Zr": 0.01, "Nb": 0.0}, "lowest_empty_state_shares": {"O": 0.32, "Si": 0.0, "Hf": 0.04, "Zr": 0.04, "Nb": 0.6}, "threshold_shift_V": -0.246, "largest_force_left_eV_per_angstrom": 0.114, "dopants": {"Nb": {"effective_coordination_number": 5.04, "oxygen_bond_angstrom": 1.953, "share_of_its_oxygens_on_Si": 0.11, "share_of_its_oxygens_on_Hf": 0.58}, "Zr": {"effective_coordination_number": 5.26, "oxygen_bond_angstrom": 2.09, "share_of_its_oxygens_on_Si": 0.26, "share_of_its_oxygens_on_Hf": 0.53}}, "Si_O_Si_bridges": 42, "oxygens_on_one_Si": 12, "O_O_bonds": 0}, "structure_from_the_learned_potentials": {"cell_angstrom": [10.5, 10.5, 30.0], "elements": "O O Si O Si O Si O O O O Si O Si O O Si O O O O O O Si O O O O Si O O O Si Si Si O O Si O O Si O Si O O Si Si O O Si O Si Si O Si Si O O O O O O O O O O O Si O O Si Si Hf O O Hf O Hf Hf O O O O O O Hf O Hf O O O O O Hf Hf O Hf Hf O O Hf Hf O O Hf Hf Hf O O Hf O Hf O O O O O O Hf Hf O O O Hf O Hf O O O O O O O O O O O O Hf O O O Hf Hf O O O O O Zr Nb O Zr O O Nb O Nb O Zr O O O O O O O Zr Nb O", "tags": "11100011000100101010111111001111011110100100110001010000101110011011010122222211221222221121222212211121121121211122221212121121112111112112112111111111111111111111111111", "positions_angstrom": [[5.998, 3.018, 10.477], [2.23, 4.951, 10.004], [2.308, 4.703, 11.603], [10.055, 2.446, 9.277], [4.059, 4.326, 6.326], [10.076, 6.903, 8.118], [3.795, 6.65, 13.289], [5.575, 2.88, 12.993], [9.13, 8.247, 6.24], [6.52, 6.773, 8.081], [8.006, 0.011, 6.172], [4.121, 8.23, 10.579], [5.602, 4.932, 6.261], [1.937, 6.441, 6.019], [0.613, 7.857, 10.036], [5.473, 0.71, 6.909], [8.257, 5.616, 12.031], [7.048, 4.171, 8.313], [9.591, 6.187, 11.295], [9.766, 10.467, 8.025], [0.621, 1.868, 18.492], [3.378, 7.128, 9.613], [3.462, 9.631, 10.089], [3.127, 0.726, 9.813], [4.951, 5.213, 9.737], [9.268, 8.671, 12.0], [3.003, 5.303, 5.481], [2.064, 6.485, 7.644], [8.218, 8.39, 13.226], [5.616, 1.696, 16.55], [8.505, 4.241, 12.807], [6.167, 7.636, 15.483], [3.913, 1.186, 6.753], [9.602, 7.707, 10.712], [6.369, 4.423, 9.809], [5.696, 8.14, 10.282], [4.588, 9.692, 16.411], [9.46, 9.825, 6.535], [7.216, 5.348, 10.81], [7.665, 1.368, 8.366], [1.809, 9.397, 6.276], [8.277, 7.878, 9.772], [6.841, 5.403, 7.258], [6.835, 9.361, 8.285], [9.44, 0.424, 10.476], [0.137, 1.55, 10.706], [6.793, 7.977, 9.14], [0.389, 10.054, 5.751], [3.007, 0.001, 6.043], [4.818, 2.71, 11.549], [3.948, 2.685, 6.034], [3.483, 5.499, 9.131], [1.074, 7.456, 8.479], [0.328, 6.162, 5.714], [9.141, 1.09, 9.041], [9.542, 6.713, 6.592], [2.845, 3.441, 19.702], [3.537, 4.511, 7.807], [4.185, 1.382, 10.872], [3.548, 3.693, 11.777], [2.554, 6.033, 12.51], [3.166, 1.264, 8.198], [1.465, 8.93, 7.839], [0.926, 4.213, 12.17], [4.193, 7.941, 12.279], [2.218, 7.992, 5.514], [8.175, 9.878, 16.934], [2.904, 1.869, 20.376], [8.254, 5.712, 6.478], [0.891, 2.711, 14.978], [6.946, 0.243, 7.415], [5.248, 3.967, 14.192], [9.857, 8.775, 24.082], [2.854, 2.278, 22.513], [8.102, 4.682, 24.509], [8.106, 0.867, 22.994], [9.852, 2.28, 22.51], [4.604, 0.867, 22.997], [4.58, 9.796, 18.408], [7.976, 0.928, 20.932], [2.854, 7.525, 22.497], [1.105, 9.919, 24.514], [0.803, 7.52, 16.201], [8.108, 9.924, 24.515], [9.856, 4.998, 22.694], [6.356, 8.776, 24.086], [6.354, 10.252, 22.705], [1.107, 6.113, 22.977], [0.332, 10.496, 16.696], [5.713, 3.371, 18.816], [4.602, 9.923, 24.519], [3.06, 0.618, 19.167], [9.86, 7.526, 22.494], [2.856, 3.531, 24.095], [6.355, 3.534, 24.09], [8.103, 2.238, 24.466], [1.245, 4.717, 19.01], [9.854, 3.532, 24.092], [9.857, 10.252, 22.698], [8.756, 7.113, 16.655], [2.818, 7.074, 16.798], [8.461, 4.891, 19.445], [4.607, 2.236, 24.47], [6.297, 8.346, 18.325], [6.369, 7.599, 20.34], [1.106, 0.866, 22.992], [9.697, 2.047, 20.329], [1.239, 8.891, 20.391], [1.105, 7.477, 24.453], [10.004, 7.704, 20.228], [1.106, 4.676, 24.51], [5.146, 9.045, 14.507], [1.119, 6.306, 20.815], [4.598, 6.181, 20.822], [6.355, 4.999, 22.689], [8.108, 7.483, 24.448], [6.351, 2.278, 22.51], [2.857, 4.996, 22.696], [2.805, 7.631, 20.383], [8.106, 6.116, 22.975], [2.806, 6.15, 18.961], [4.607, 4.68, 24.511], [2.75, 8.606, 18.19], [2.855, 8.774, 24.085], [10.271, 3.952, 20.082], [8.021, 10.223, 18.911], [1.101, 2.233, 24.467], [4.471, 1.616, 20.904], [8.082, 8.705, 20.275], [6.101, 0.394, 19.142], [6.357, 7.529, 22.496], [3.943, 3.284, 14.928], [7.89, 3.484, 20.675], [3.546, 7.467, 14.718], [10.093, 6.123, 18.784], [9.858, 0.133, 19.695], [4.609, 7.482, 24.448], [10.127, 8.679, 18.372], [6.412, 2.117, 20.303], [2.855, 10.25, 22.701], [10.07, 5.136, 14.885], [8.306, 6.342, 20.834], [4.606, 6.115, 22.975], [1.1, 10.317, 18.756], [1.748, 5.412, 16.957], [8.144, 1.943, 18.614], [6.51, 5.924, 19.169], [1.644, 1.093, 10.34], [4.577, 8.701, 20.228], [4.619, 5.015, 19.095], [9.66, 8.928, 16.35], [4.187, 0.317, 14.126], [7.22, 2.886, 16.847], [6.422, 4.053, 15.306], [9.162, 8.739, 14.55], [10.256, 5.788, 16.508], [10.43, 1.877, 12.248], [3.998, 1.485, 15.586], [4.652, 6.016, 17.266], [6.689, 6.697, 17.025], [8.933, 2.185, 15.959], [7.907, 4.775, 17.434], [2.491, 1.413, 16.569], [4.876, 5.47, 13.604], [6.841, 9.244, 13.444], [7.771, 6.814, 13.048], [1.352, 1.348, 20.83], [10.216, 3.445, 13.43], [0.228, 2.087, 16.56], [10.493, 3.956, 17.382]]}, "structure_after_r2SCAN": {"cell_angstrom": [10.5, 10.5, 30.0], "elements": "O O Si O Si O Si O O O O Si O Si O O Si O O O O O O Si O O O O Si O O O Si Si Si O O Si O O Si O Si O O Si Si O O Si O Si Si O Si Si O O O O O O O O O O O Si O O Si Si Hf O O Hf O Hf Hf O O O O O O Hf O Hf O O O O O Hf Hf O Hf Hf O O Hf Hf O O Hf Hf Hf O O Hf O Hf O O O O O O Hf Hf O O O Hf O Hf O O O O O O O O O O O O Hf O O O Hf Hf O O O O O Zr Nb O Zr O O Nb O Nb O Zr O O O O O O O Zr Nb O", "tags": "11100011000100101010111111001111011110100100110001010000101110011011010122222211221222221121222212211121121121211122221212121121112111112112112111111111111111111111111111", "positions_angstrom": [[5.973, 2.986, 10.42], [2.199, 4.922, 9.955], [2.223, 4.584, 11.536], [10.055, 2.446, 9.277], [4.059, 4.326, 6.326], [10.076, 6.903, 8.118], [3.715, 6.579, 13.143], [5.608, 2.886, 12.932], [9.13, 8.247, 6.24], [6.52, 6.773, 8.081], [8.006, 0.011, 6.172], [4.109, 8.222, 10.5], [5.602, 4.932, 6.261], [1.937, 6.441, 6.019], [0.669, 7.806, 10.031], [5.473, 0.71, 6.909], [8.301, 5.526, 11.94], [7.048, 4.171, 8.313], [9.624, 6.076, 11.173], [9.766, 10.467, 8.025], [0.941, 1.812, 18.121], [3.374, 7.109, 9.574], [3.446, 9.612, 10.031], [3.122, 0.712, 9.789], [4.929, 5.203, 9.744], [9.342, 8.606, 11.843], [3.003, 5.303, 5.481], [2.064, 6.485, 7.644], [8.25, 8.341, 13.006], [5.992, 1.65, 15.907], [8.488, 4.136, 12.704], [6.153, 7.546, 15.094], [3.913, 1.186, 6.753], [9.635, 7.6, 10.606], [6.342, 4.404, 9.785], [5.691, 8.142, 10.272], [4.793, 9.82, 15.996], [9.46, 9.825, 6.535], [7.198, 5.32, 10.775], [7.665, 1.368, 8.366], [1.809, 9.397, 6.276], [8.277, 7.812, 9.728], [6.841, 5.403, 7.258], [6.835, 9.361, 8.285], [9.416, 0.411, 10.462], [0.14, 1.51, 10.697], [6.793, 7.977, 9.14], [0.389, 10.054, 5.751], [3.007, 0.001, 6.043], [4.809, 2.678, 11.503], [3.948, 2.685, 6.034], [3.465, 5.482, 9.12], [1.074, 7.456, 8.479], [0.328, 6.162, 5.714], [9.141, 1.09, 9.041], [9.542, 6.713, 6.592], [3.089, 3.306, 19.27], [3.537, 4.511, 7.807], [4.194, 1.334, 10.843], [3.516, 3.628, 11.723], [2.454, 5.94, 12.43], [3.166, 1.264, 8.198], [1.465, 8.93, 7.839], [0.858, 4.0, 12.024], [4.144, 7.897, 12.188], [2.218, 7.992, 5.514], [8.262, 9.839, 16.581], [3.13, 1.733, 19.942], [8.254, 5.712, 6.478], [1.218, 2.779, 14.729], [6.946, 0.243, 7.415], [5.271, 4.003, 14.103], [10.061, 8.598, 23.626], [3.058, 2.1, 22.057], [8.306, 4.504, 24.052], [8.31, 0.69, 22.537], [10.056, 2.102, 22.054], [4.808, 0.69, 22.54], [4.867, 9.589, 18.007], [8.196, 0.789, 20.453], [3.058, 7.348, 22.04], [1.309, 9.742, 24.058], [0.844, 7.436, 16.0], [8.312, 9.746, 24.058], [10.06, 4.821, 22.238], [6.56, 8.599, 23.63], [6.558, 10.075, 22.248], [1.311, 5.936, 22.52], [0.454, 10.396, 16.394], [5.958, 3.19, 18.346], [4.806, 9.746, 24.063], [3.296, 0.488, 18.757], [10.064, 7.348, 22.038], [3.06, 3.354, 23.638], [6.559, 3.357, 23.633], [8.307, 2.06, 24.009], [1.437, 4.564, 18.603], [10.058, 3.355, 23.636], [10.061, 10.075, 22.242], [8.779, 7.017, 16.274], [2.85, 6.918, 16.483], [8.634, 4.736, 18.981], [4.811, 2.058, 24.014], [6.252, 8.07, 17.867], [6.513, 7.384, 19.828], [1.309, 0.689, 22.536], [9.917, 1.971, 19.912], [1.389, 8.713, 19.916], [1.309, 7.3, 23.996], [10.14, 7.524, 19.837], [1.31, 4.498, 24.054], [5.19, 8.991, 14.134], [1.316, 6.143, 20.389], [4.829, 5.989, 20.335], [6.559, 4.822, 22.232], [8.312, 7.306, 23.991], [6.554, 2.101, 22.053], [3.061, 4.819, 22.24], [2.988, 7.502, 19.95], [8.31, 5.939, 22.518], [2.97, 6.015, 18.546], [4.811, 4.503, 24.054], [2.951, 8.511, 17.794], [3.059, 8.597, 23.628], [10.468, 3.86, 19.699], [8.351, 10.073, 18.58], [1.305, 2.055, 24.01], [4.693, 1.483, 20.469], [8.189, 8.541, 19.888], [6.354, 0.242, 18.688], [6.561, 7.352, 22.039], [4.06, 3.246, 14.894], [8.102, 3.305, 20.203], [3.501, 7.415, 14.544], [10.256, 6.002, 18.398], [10.15, 0.07, 19.319], [4.813, 7.305, 23.991], [10.034, 8.596, 18.062], [6.6, 1.948, 19.841], [3.059, 10.073, 22.244], [10.201, 5.131, 14.521], [8.444, 6.157, 20.383], [4.81, 5.938, 22.519], [1.377, 10.227, 18.362], [1.797, 5.259, 16.591], [8.449, 1.844, 18.089], [6.716, 5.711, 18.594], [1.643, 1.06, 10.323], [4.754, 8.559, 19.886], [4.791, 4.812, 18.606], [9.725, 8.827, 16.054], [4.232, 0.297, 13.714], [7.561, 2.695, 16.401], [6.487, 4.321, 15.167], [9.203, 8.723, 14.286], [10.275, 5.654, 16.195], [10.449, 1.677, 12.272], [4.188, 1.341, 15.243], [4.713, 5.786, 16.822], [6.756, 6.286, 16.377], [9.252, 2.202, 15.31], [8.296, 4.647, 16.916], [2.634, 1.24, 16.192], [4.827, 5.439, 13.435], [6.882, 9.219, 13.118], [7.842, 6.752, 12.936], [1.595, 1.191, 20.397], [10.144, 3.25, 13.393], [0.546, 1.991, 16.202], [10.611, 3.788, 17.042]]}, "run_times": ["melt and quench of 2 cells with the learned potential PET-MAD, 64 runs (170 atoms): 2,002 to 7,638 s each on 4 vCPUs (AMD EPYC, Intel Xeon).", "r²SCAN relaxation, 128 runs (170 atoms): 120 to 1,322 s each on 16 vCPUs (AMD EPYC, Intel Xeon).", "HSE06 single point, 4 runs (170 atoms): 693 to 792 s each on 16 vCPUs (AMD EPYC)."]}